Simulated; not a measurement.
{"formula": "Ti6CoGa2", "space_group": "P-62m", "property": "magnetic ordering temperature, exchange couplings and magnons", "method": {"name": "r²SCAN linear response, with a classical Monte Carlo", "program": "The DFT code and UppASD 6.0.2"}, "notes": ["The spins are turned slightly, with all the electrons free to relax, and the energy is mapped on E = −Σ J e·e over pairs of unit vectors, so a positive J favours parallel spins.", "The response is on a k-mesh of 384 points, with 192 empty bands and a smearing of 0.1 eV.", "The model leaves out anisotropy, which can hold a collinear order against a small gain.", "The Curie–Weiss temperature is much rougher than an ordering temperature, and can have the wrong sign where couplings compete.", "A coupling's neighbours are the number of such pairs that an atom of its first site has, on average.", "An element's sites are numbered as they come in the structure.", "The remaining notes are on the crystal's structure and ground state.", "r²SCAN puts the magnetic metals Cr, Fe and Co too low in energy beside many of their compounds, so one that has been made can seem unstable, most of all where that element is among its competing phases.", "r²SCAN can give a metal moments that are too large, or that the real one lacks, and can choose the wrong order."], "caution": "Some of these results are doubtful; see the notes after them.", "values": {"neel_temperature_K": null, "mean_field_temperature_K": null, "curie_weiss_temperature_K": 2.0, "model_keeps_the_order": false, "magnon_bandwidth_meV": null, "mean_spins_with_what_they_induce_μB": {"Ti1": 1.26}, "chief_couplings": [{"pair": "Ti1–Ti1", "distance_Å": 3.09, "neighbours": 1.33, "spins": "opposed", "J_meV": -19.9}, {"pair": "Ti1–Ti1", "distance_Å": 3.09, "neighbours": 0.667, "spins": "opposed", "J_meV": -11.4}, {"pair": "Ti1–Ti1", "distance_Å": 3.88, "neighbours": 4, "spins": "67% opposed", "J_meV": {"from": -9.7, "to": -6.0}}, {"pair": "Ti1–Ti1", "distance_Å": 4.96, "neighbours": 2.67, "spins": "parallel", "J_meV": 4.6}, {"pair": "Ti1–Ti1", "distance_Å": 4.96, "neighbours": 5.33, "spins": "half opposed", "J_meV": 3.3}, {"pair": "Ti1–Ti1", "distance_Å": 5.89, "neighbours": 1.33, "spins": "opposed", "J_meV": 3.9}, {"pair": "Ti1–Ti1", "distance_Å": 5.89, "neighbours": 2.67, "spins": "parallel", "J_meV": 2.9}, {"pair": "Ti1–Ti1", "distance_Å": 6.17, "neighbours": 1.33, "spins": "parallel", "J_meV": 5.4}, {"pair": "Ti1–Ti1", "distance_Å": 6.17, "neighbours": 0.667, "spins": "parallel", "J_meV": 3.2}, {"pair": "Ti1–Ti1", "distance_Å": 7.29, "neighbours": 8, "spins": "67% opposed", "J_meV": {"from": 0.4, "to": 0.8}}, {"pair": "Ti1–Ti1", "distance_Å": 7.93, "neighbours": 12, "spins": "33% opposed", "J_meV": {"from": -0.3, "to": 1.3}}]}, "structure": {"cell": {"a": 7.31, "c": 3.086}, "sites": [["Ti", "3f", 0.3964, 0, 0], ["Ti", "3g", 0.7488, 0, 0.5], ["Co", "1a", 0, 0, 0], ["Ga", "2d", "1/3", "2/3", 0.5]], "relaxed_in": "r²SCAN", "starting_structure": "a calculated one from the Alexandria database"}, "ground_state": {"method": "r²SCAN", "program": "dft", "energy_above_hull_meV_per_atom": 22, "magnetic_order": "antiferromagnetic"}, "notes_on_the_results": {"notes": ["With all its spins parallel, the crystal lies 16 meV per spin above this order in r²SCAN, which is far less than in the model. So its spins don't follow the model, and none of these values can be relied on.", "In this calculation it is a metal.", "All of one atom's couplings add up to: Ti1 +72.9 meV. In such a sum each counts as positive where it favours this order. The model fades them out between 7 and 14 Å, and each sum is of the faded ones, though the chief couplings are given whole. Pairs that the crystal's symmetry relates have different couplings in this order, which no Heisenberg model on a rigid lattice would give. The couplings are therefore averaged, and then add up to: Ti1 +66.8 meV. In the model, parallel spins lie 33 meV per spin above this order, with the structure held.", "Cooled in UppASD, the model ends in a spiral or canted state, 6.0 meV per spin below this order. That gain is 15.3% of the cooled state's energy. In that state the Ti1–Ti1 pairs at 3.88 Å that are parallel in this order have a mean cosine of −0.50, and the Ti1–Ti1 pairs at 4.96 Å that are opposed in this order have a mean cosine of +0.50. That is for the averaged couplings. With those that were calculated, a small turn lowers this order's energy markedly, so a canted state or another order may lie lower.", "In a classical Monte Carlo (UppASD) the cooled state orders at 190 K, against 305 K in mean field. Since that state isn't the collinear order that was calculated, neither of its temperatures is given as a value. Couplings from small turns may not hold so far from the calculated order, so they suggest only that turning some spins would lower it. Pairs with the small moments of Ti1 carry 45% of the couplings. Such moments change their size as they turn, which the model leaves out, so the temperatures are rough."]}, "run_times": {"this_property": ["r²SCAN single point (18 atoms, 72 k-points, spin-polarised, light settings): 35 s on 4 vCPUs (AMD EPYC).", "r²SCAN single point with exchange couplings (18 atoms, 384 k-points, spin-polarised): 2.2 h on 16 vCPUs (AMD EPYC).", "UppASD, classical Heisenberg Monte Carlo temperature scan with the model's ground state (6 spins and 672 couplings per cell, supercells of some thousands of spins): 31 s on 16 vCPUs (Intel Xeon).", "Together these used 35 vCPU-hours."]}}